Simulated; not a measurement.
{"formula": "La3Ni2As2N3", "space_group": "I4/mmm", "property": "electric field gradients and quadrupole couplings", "method": {"name": "r²SCAN", "program": "our DFT code", "known_error": "In our tests on 74 crystals, 83 quadrupole couplings of various elements lay typically 10% from the measured ones, and within 25% four times in five, though small ones can be far off."}, "notes": ["The gradients are for atoms at rest. Vzz is the tensor's principal value of largest size. A coupling is the size of eQVzz/h, for the isotope's tabulated quadrupole moment Q (Stone, IAEA, INDC(NDS)-0833, 2021). A site's number counts its element's sites in the structure's order.", "The gradient at Ni is less sure than the known error says. In our repeats of gradients over 0.3 × 10²¹ V/m² that passed our other checks, our DFT code's and VASP's sizes differed by over a quarter at 17 of 48 sites of Ni and 12 of 44 of Ir, against 4% of all others."], "values": {"sites": {"La1": {"Vzz_1e21_V_per_m2": -7.54, "asymmetry": 0.0, "isotope": "139La", "quadrupole_coupling_size_MHz": 37.6, "highest_NQR_line_MHz": 8.05}, "La2": {"Vzz_1e21_V_per_m2": -2.56, "asymmetry": 0.0, "isotope": "139La", "quadrupole_coupling_size_MHz": 12.8, "highest_NQR_line_MHz": 2.73}, "Ni": {"Vzz_1e21_V_per_m2": 0.35, "asymmetry": 0.0, "isotope": "61Ni", "quadrupole_coupling_size_MHz": 1.36, "highest_NQR_line_MHz": 0.68}, "As": {"Vzz_1e21_V_per_m2": 13.7, "asymmetry": 0.0, "Vzz_axis": "along c (towards a neighbouring N)", "isotope": "75As", "quadrupole_coupling_size_MHz": 103, "highest_NQR_line_MHz": 51.5}, "N1": {"Vzz_1e21_V_per_m2": -0.14, "asymmetry": 0.0, "isotope": "14N", "quadrupole_coupling_size_MHz": 0.067, "highest_NQR_line_MHz": 0.05}, "N2": {"Vzz_1e21_V_per_m2": 3.71, "asymmetry": 0.0, "isotope": "14N", "quadrupole_coupling_size_MHz": 1.83, "highest_NQR_line_MHz": 1.37}}}, "structure": {"cell": {"a": 3.858, "c": 22.185}, "sites": [["La", "2a", 0, 0, 0], ["La", "4e", 0, 0, 0.3822], ["Ni", "4d", 0, 0.5, 0.25], ["As", "4e", 0, 0, 0.1936], ["N", "2b", 0, 0, 0.5], ["N", "4e", 0, 0, 0.1086]], "relaxed_in": "r²SCAN", "starting_structure": "a guess, made by putting other elements into another crystal's structure, and relaxing or resizing it with learned potentials"}, "ground_state": {"method": "r²SCAN", "program": "our DFT code", "energy_above_hull_meV_per_atom": 0, "magnetic_order": "none"}, "notes_on_the_results": {"notes": ["By Löwdin's projections, As's p orbital along the axis of Vzz holds 0.94 electrons, and the two across it 1.29 each on average. These counts move charge from anions to cations, so they compare only between sites with like neighbours, and to about 0.03 electron. In our tests such counts followed large changes of a gradient, but not always those of about 10%.", "At La1, La2, Ni, N1 and N2, a coarser mesh of k-points may change the gradient by up to a quarter, or by 0.04 × 10²¹ V/m² where it is small."]}, "run_times": {"this_property": ["Our DFT code, r²SCAN single point with electric field gradients (10 atoms, 2,700 k-points): 20 s on 16 vCPUs (AMD EPYC).", "Our DFT code, r²SCAN single point with electric field gradients (10 atoms, 1,152 k-points): 37 s on 4 vCPUs (AMD EPYC).", "Our DFT code, r²SCAN single point (10 atoms, 675 k-points): 31 s on 4 vCPUs (AMD EPYC).", "Together these used 9.9 vCPU-minutes."]}}